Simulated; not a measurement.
{"formula": "C12H13CdCl2N5", "space_group": "P-1", "property": "electric field gradients and quadrupole couplings", "method": {"name": "r²SCAN+rVV10", "program": "dft", "known_error": "In our tests on 74 crystals, 83 quadrupole couplings of various elements lay typically 10% from the measured ones, and within 25% four times in five, though small ones can be far off."}, "notes": ["The gradients are for atoms at rest. Vzz is the tensor's principal value of largest size. A coupling is the size of eQVzz/h, for the isotope's tabulated quadrupole moment Q (Stone, IAEA, INDC(NDS)-0833, 2021). A site's number counts its element's sites in the structure's order.", "Our tests had no ²H, and no ¹⁴N in a molecule. Where water or a CH₃, NH₃ or NH₄ group turns, a measured coupling is an average, and can be far smaller.", "The remaining notes are on the crystal's structure and ground state.", "The gap in r²SCAN+rVV10 is typically 20 to 30% too narrow, by our tests."], "caution": "Some of these results are doubtful; see the notes after them.", "values": {"sites": {"Cd": {"Vzz_1e21_V_per_m2": -2.98, "asymmetry": 0.59}, "C1": {"Vzz_1e21_V_per_m2": -2.1, "asymmetry": 0.1}, "C2": {"Vzz_1e21_V_per_m2": -4.12, "asymmetry": 0.81}, "C3": {"Vzz_1e21_V_per_m2": 1.21, "asymmetry": 0.86}, "C4": {"Vzz_1e21_V_per_m2": -2.42, "asymmetry": 0.16}, "C5": {"Vzz_1e21_V_per_m2": 1.2, "asymmetry": 0.28}, "C6": {"Vzz_1e21_V_per_m2": 2.96, "asymmetry": 0.15}, "C7": {"Vzz_1e21_V_per_m2": 3.01, "asymmetry": 0.03}, "C8": {"Vzz_1e21_V_per_m2": -2.38, "asymmetry": 0.76}, "C9": {"Vzz_1e21_V_per_m2": 3.08, "asymmetry": 0.39}, "C10": {"Vzz_1e21_V_per_m2": -2.76, "asymmetry": 0.05}, "C11": {"Vzz_1e21_V_per_m2": -2.26, "asymmetry": 0.29}, "C12": {"Vzz_1e21_V_per_m2": 2.31, "asymmetry": 0.57}, "N1": {"Vzz_1e21_V_per_m2": -4.71, "asymmetry": 0.6, "isotope": "14N", "quadrupole_coupling_size_MHz": 2.33, "highest_NQR_line_MHz": 2.1}, "N2": {"Vzz_1e21_V_per_m2": -9.25, "asymmetry": 0.6, "isotope": "14N", "quadrupole_coupling_size_MHz": 4.57, "highest_NQR_line_MHz": 4.11}, "N3": {"Vzz_1e21_V_per_m2": -5.95, "asymmetry": 0.22, "isotope": "14N", "quadrupole_coupling_size_MHz": 2.94, "highest_NQR_line_MHz": 2.36}, "N4": {"Vzz_1e21_V_per_m2": -6.91, "asymmetry": 0.43, "isotope": "14N", "quadrupole_coupling_size_MHz": 3.42, "highest_NQR_line_MHz": 2.93}, "N5": {"Vzz_1e21_V_per_m2": -7.06, "asymmetry": 0.56, "isotope": "14N", "quadrupole_coupling_size_MHz": 3.49, "highest_NQR_line_MHz": 3.11}, "H1": {"Vzz_1e21_V_per_m2": 2.71, "asymmetry": 0.09, "isotope": "2H", "quadrupole_coupling_size_MHz": 0.187, "highest_NQR_line_MHz": 0.145}, "H2": {"Vzz_1e21_V_per_m2": 2.82, "asymmetry": 0.06, "isotope": "2H", "quadrupole_coupling_size_MHz": 0.195, "highest_NQR_line_MHz": 0.149}, "H3": {"Vzz_1e21_V_per_m2": 2.73, "asymmetry": 0.04, "isotope": "2H", "quadrupole_coupling_size_MHz": 0.189, "highest_NQR_line_MHz": 0.144}, "H4": {"Vzz_1e21_V_per_m2": 2.89, "asymmetry": 0.04, "isotope": "2H", "quadrupole_coupling_size_MHz": 0.199, "highest_NQR_line_MHz": 0.152}, "H5": {"Vzz_1e21_V_per_m2": 2.68, "asymmetry": 0.04, "isotope": "2H", "quadrupole_coupling_size_MHz": 0.185, "highest_NQR_line_MHz": 0.141}, "H6": {"Vzz_1e21_V_per_m2": 2.88, "asymmetry": 0.03, "isotope": "2H", "quadrupole_coupling_size_MHz": 0.199, "highest_NQR_line_MHz": 0.151}, "H7": {"Vzz_1e21_V_per_m2": 2.42, "asymmetry": 0.06, "isotope": "2H", "quadrupole_coupling_size_MHz": 0.167, "highest_NQR_line_MHz": 0.128}, "H8": {"Vzz_1e21_V_per_m2": 2.64, "asymmetry": 0.04, "isotope": "2H", "quadrupole_coupling_size_MHz": 0.183, "highest_NQR_line_MHz": 0.139}, "H9": {"Vzz_1e21_V_per_m2": 2.86, "asymmetry": 0.09, "isotope": "2H", "quadrupole_coupling_size_MHz": 0.198, "highest_NQR_line_MHz": 0.152}, "H10": {"Vzz_1e21_V_per_m2": 2.81, "asymmetry": 0.03, "isotope": "2H", "quadrupole_coupling_size_MHz": 0.195, "highest_NQR_line_MHz": 0.148}, "H11": {"Vzz_1e21_V_per_m2": 3.0, "asymmetry": 0.11, "isotope": "2H", "quadrupole_coupling_size_MHz": 0.207, "highest_NQR_line_MHz": 0.161}, "H12": {"Vzz_1e21_V_per_m2": 2.79, "asymmetry": 0.06, "isotope": "2H", "quadrupole_coupling_size_MHz": 0.193, "highest_NQR_line_MHz": 0.148}, "H13": {"Vzz_1e21_V_per_m2": 2.76, "asymmetry": 0.06, "isotope": "2H", "quadrupole_coupling_size_MHz": 0.191, "highest_NQR_line_MHz": 0.146}, "Cl1": {"Vzz_1e21_V_per_m2": -7.26, "asymmetry": 0.76, "Vzz_axis": "at 89° to its shortest bond (to Cd)", "isotope": "35Cl", "quadrupole_coupling_size_MHz": 14.3, "highest_NQR_line_MHz": 7.83}, "Cl2": {"Vzz_1e21_V_per_m2": 10.5, "asymmetry": 0.1, "Vzz_axis": "towards a neighbouring Cd", "isotope": "35Cl", "quadrupole_coupling_size_MHz": 20.6, "highest_NQR_line_MHz": 10.3}}}, "structure": {"cell": {"a": 7.454, "b": 9.585, "c": 10.071, "alpha": 76.3, "beta": 81.38, "gamma": 88.88}, "sites": [["Cd", "2i", 0.1302, 0.3998, 0.1512], ["C", "2i", 0.0004, 0.7291, 0.5179], ["C", "2i", 0.1576, 0.7978, 0.2717], ["C", "2i", 0.1879, 0.2364, 0.5105], ["C", "2i", 0.2347, 0.6555, 0.621], ["C", "2i", 0.2315, 0.076, 0.539], ["C", "2i", 0.2496, 0.8835, 0.9088], ["C", "2i", 0.2589, 0.0345, 0.884], ["C", "2i", 0.2987, 0.6969, 0.4838], ["C", "2i", 0.4022, 0.8026, 0.8897], ["C", "2i", 0.4266, 0.9705, 0.1848], ["C", "2i", 0.4335, 0.1212, 0.1574], ["C", "2i", 0.4197, 0.1116, 0.8366], ["N", "2i", 0.0497, 0.6755, 0.6411], ["N", "2i", 0.1483, 0.0573, 0.2183], ["N", "2i", 0.1501, 0.7437, 0.4193], ["N", "2i", 0.246, 0.9375, 0.2231], ["N", "2i", 0.2586, 0.1672, 0.1792], ["H", "2i", 0.0206, 0.8071, 0.2466], ["H", "2i", 0.1192, 0.8294, 0.9461], ["H", "2i", 0.1464, 0.0139, 0.6306], ["H", "2i", 0.1362, 0.0926, 0.9063], ["H", "2i", 0.2116, 0.2796, 0.5981], ["H", "2i", 0.2111, 0.0322, 0.4519], ["H", "2i", 0.2338, 0.7233, 0.2186], ["H", "2i", 0.2796, 0.2963, 0.421], ["H", "2i", 0.3078, 0.6097, 0.7052], ["H", "2i", 0.3729, 0.0607, 0.5551], ["H", "2i", 0.4319, 0.6939, 0.4259], ["H", "2i", 0.3978, 0.6864, 0.9127], ["H", "2i", 0.4257, 0.2273, 0.8223], ["Cl", "2i", 0.0971, 0.384, 0.905], ["Cl", "2i", 0.4025, 0.5146, 0.1933]], "relaxed_in": "r²SCAN+rVV10", "starting_structure": "a measured one from the Crystallography Open Database"}, "ground_state": {"method": "r²SCAN+rVV10", "program": "dft", "energy_above_hull_meV_per_atom": 217, "magnetic_order": "none"}, "notes_on_the_results": {"notes": ["By Löwdin's projections, Cl1's p orbital along the axis of Vzz holds 1.96 electrons, and the two across it 1.87 each on average; Cl2's p orbital along the axis of Vzz holds 1.82 electrons, and the two across it 1.94 each on average. These counts move charge from anions to cations, so they compare only between sites with like neighbours, and to about 0.03 electron. In our tests an imbalance of under 0.2 electron followed the gradient poorly.", "Where the asymmetry is near 1, Vzz's sign and axis say little."]}, "run_times": {"this_property": ["r²SCAN+rVV10 single point with electric field gradients (66 atoms, 60 k-points): 33 s on 16 vCPUs (AMD EPYC).", "r²SCAN+rVV10 single point (66 atoms, 60 k-points): 48 s on 16 vCPUs (AMD EPYC).", "Together these used 22 vCPU-minutes."]}}